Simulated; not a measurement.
{"property": "capture of carriers at a defect's level", "host": "bixbyite In₂O₃", "formula": "In2O3", "space_group": "Ia-3", "defect": "N on a site of O next to an interstitial H", "symbol": "N_O–H_i", "level": "(+2/+1)", "method": "Every value is calculated by DFT, and not measured, in our plane-wave PAW DFT code. Each is under its method's name: the screened hybrid HSE06; DD-r²SCAN, which is r²SCAN with a share of 1/ε∞ = 0.232 of unscreened exact exchange; the middle-range hybrid HISS; or plain r²SCAN, whose gap is too narrow. The cell has 160 sites, on r²SCAN's lattice, with one mean-value k-point and smooth cutoffs centred on 510 eV (HSE06 and HISS) and 540 eV (DD-r²SCAN and r²SCAN). Each charge's start came from a search of many sites, shapes and spins in r²SCAN and HSE06, on an earlier build. HSE06 relaxed those starts. To find two states that a downhill path joins, one charge's structure is then given the other charge and relaxed. Each method relaxed both states at those spins, and followed each along the line through the minima, with closed shells kept unpolarised. Lower electronic states were searched for at both minima's structures, and not at the other points. The points take a looser SCF tolerance than the default, which moved a test's energy by under 0.2 meV. Where the carrier leaves its orbital on the defect, the difference of the two curves is extended as a straight line. Levels have Kumagai and Oba's correction (Phys. Rev. B 89, 195205), and count from that method's own band edges. The ions beyond the cell are added, as a second vibration that a point charge displaces, to the relaxation energies, Huang–Rhys factors, light, barriers and cross-sections. Cross-sections follow Alkauskas, Yan and Van de Walle (Phys. Rev. B 90, 075202), on each method's anharmonic curves. All take HSE06's electron–phonon coupling with the bands within 26 meV of the edge, uncorrected for the cell's charge, and a point charge's Sommerfeld factor at HSE06's harmonic mean mass. That analysis is by our own code. There is no spin–orbit coupling, dispersion term, vibrational entropy or narrowing of the gap by vibrations.", "lab_check": {"result": "This kind missed most of the marks that were set before it was compared with measurements. Only its levels passed. The figures are HSE06's, mostly for Si, Ge and GaN, and no gate oxide or silicon nitride was checked.", "levels": "Passed in HSE06 and DD-r²SCAN, and missed in the other two. 55 of 57 were found, and missed by 0.13 eV on average (10% of the gap), and by up to 0.67. DD-r²SCAN's missed by 0.13, HISS's by 0.18 and r²SCAN's by 0.28. Differences within a host missed by 0.14 eV, which is 90% of their mean size, though those over 0.2 eV had the right sign in 93% of pairs. The only three in oxides (Ga₂O₃ and ZnO) were all about 0.4 eV too shallow (34 to 71% of their depth). HSE06's gaps of GaN and AlN are 8% too narrow, and the other hybrids' 5 to 16% too wide. Oxides' gaps may be further off.", "relaxation_energies": "Missed. 20 were too large by 0.17 eV on average (53% of the measured mean), as an offset and not a factor, and the other hybrids' were larger still. In GaN about 0.07 eV of that comes from how the measured ones are defined. Changes within a host were good to 28%, and those over 0.1 eV had the right sign in 96% of pairs. Ten phonon energies were 37% too low, largely as they leave out the ions beyond the cell.", "light": "Missed. All 16 energies were too low, by 0.45 eV on average (17%; DD-r²SCAN's missed by 12% and HISS's by 11%) and by up to 1.3 in ZnO, though changes over 0.2 eV within a host all had the right sign. Ten widths in GaN were within 11% on average, but their order was unreliable.", "cross_sections": "Missed badly. 30 of 44 got a value. The 16 that release under three times their relaxation energy were off by a median factor of 10, and by up to 10⁵. The other 14 were off by a median factor of about 6,000, and by up to 10¹⁰ or more, nearly all too low, as were all 7 at attractive centres.", "barriers": "Missed. The cross-sections' own had a value for only 11, which missed by 0.02 eV on average, or as much as their size. Of the 16 classical barriers on the curves, 8 were under 0.1 eV, and the rest were 0.12 to 2.3 eV. So a high barrier or a small cross-section here doesn't show that the real capture is slow."}, "known_error": "A random sample, of 69 levels of 25 defects, was repeated in HSE06 in a cell about twice as large, at one k-point. In gaps over 2 eV the levels moved by 0.3% of the gap on average, the relaxation energies by 1.5% of their mean and the barriers by 5% of theirs. In narrower gaps those were 1.3%, 7% and 27%, the last mostly in a few cases. Cross-sections typically moved under twofold, but at worst by over 10⁵ (in Ge). By the later, fuller set of those repeats, about one in nine distances between the minima, and one in seven Huang–Rhys factors, moved by 10% or more. Searching 26 crossings in all coordinates changed their barriers by about 20% of their mean, and lowered 5 by over 0.1 eV. In a small cell, VASP's HSE06 repeated 172 sums of the two relaxation energies to 0.3% of their mean in the wider gaps, and to 0.5% in the narrower. In one more it ended in another electronic state, and was 55% higher. A barrier that rests on an extended curve is rough. Searching 61 defects again, with three times the random moves, found a lower state at 7 of their 183 stable charges (4%).", "definitions": "Q is the mass-weighted distance along the straight line from the higher charge's minimum (x = 0) to the lower's (x = 1). A charge's relaxation energy is its energy at the other's structure above its own minimum. Its phonon energy is from the cell's curvature along Q about that minimum, and its Huang–Rhys factor counts the phonons in its relaxation. A barrier on the curves is the least classical energy at which the two states meet, with the carrier at its band's edge. Tunnelling or a crossing off the line can make a real activation energy far lower, and a repulsive centre's field adds to it. Marcus's is (released − λ)²/4λ, for the mean relaxation energy λ, where the two are within twofold. A capture is inverted if it releases more than the final charge's relaxation energy. Light's energies are vertical ones, between the level and that band's edge. They're given where they lie in the gap and both charges keep the carrier on the defect, and don't show that it glows. A width is at half height, for a Gaussian. It takes one vibration along the line for all those in the cell, and so is narrower than they would give wherever soft and stiff ones both take part. A cross-section is for direct capture by many phonons alone, into one final structure, and is the coefficient over √(3kT/m), with the density-of-states mass. It leaves out capture through excited or hydrogen-like states, other vibrations, Auger capture and light, so a real one can be far larger. The carrier is taken to be in its band, though many oxides trap holes by themselves. A host's atom between the sites, with an empty site beside it, has sometimes just swung aside by about 1 Å, with its bonds whole. A small v is a vacancy.", "notes_with_values_in_HSE06_unless_they_name_another_method": ["In this host HSE06 traps a hole with no defect, about 0.12 eV from its band's edge. So a defect binds one only by as much as its level is deeper than that.", "Some of these results are doubtful; see the notes after them."], "band_gap_eV": {"HSE06": 2.6, "DD-r²SCAN": 3.52, "HISS": 3.55, "r²SCAN": 1.67}, "level_above_valence_band_eV": {"HSE06": 1.17, "DD-r²SCAN": 1.37, "HISS": 1.53, "r²SCAN": 0.26}, "distance_between_the_minima_u½Å": {"HSE06": 5.66, "DD-r²SCAN": 5.63, "HISS": 5.8, "r²SCAN": 5.41}, "longest_move_of_an_atom_Å": {"HSE06": 0.86, "DD-r²SCAN": 0.86, "HISS": 0.89, "r²SCAN": 0.82}, "part_of_each_relaxation_energy_from_ions_beyond_the_cell_eV": 0.22, "states": [{"charge": 2, "net_spin_μB": 0, "structure_in_HSE06": "One N lies 0.70 Å from a 4-fold site of O, with 1 O at 1.55 Å and 3 In at 2.16 to 2.23 Å. One H lies between the sites, with 1 O at 0.98 Å. Those two atoms are 3.84 Å apart. Of the host's other atoms, these have drawn apart: In–O from 2.23 to 3.21 Å.", "relaxation_is_a_rough_one_from_an_extended_curve_in": "r²SCAN", "relaxation_energy_eV": {"HSE06": 2.06, "DD-r²SCAN": 2.1, "HISS": 2.41, "r²SCAN": 1.31}, "phonon_energy_meV": {"HSE06": 60, "DD-r²SCAN": 59, "HISS": 64, "r²SCAN": 54}, "Huang_Rhys_factor": {"HSE06": 34.0, "DD-r²SCAN": 35.0, "HISS": 37.0, "r²SCAN": 23.0}}, {"charge": 1, "net_spin_μB": 1, "structure_in_HSE06": "One N lies on a 4-fold site of O, with 4 In at 2.15 to 2.55 Å. One H lies between the sites, with 1 O at 0.98 Å. Those two atoms are 3.82 Å apart.", "relaxation_is_a_rough_one_from_an_extended_curve_in": "HSE06, DD-r²SCAN, HISS and r²SCAN", "relaxation_energy_eV": {"HSE06": 3.39, "DD-r²SCAN": 3.9, "HISS": 4.28, "r²SCAN": 2.94}, "phonon_energy_meV": {"HSE06": 37, "DD-r²SCAN": 39, "HISS": 39, "r²SCAN": 36}, "Huang_Rhys_factor": {"HSE06": 89.0, "DD-r²SCAN": 99.0, "HISS": 110.0, "r²SCAN": 79.0}}], "electron_capture": {"reaction": "N_O–H_i(+2) + e⁻ → N_O–H_i(+1)", "centre": "attractive", "energy_released_eV": {"HSE06": 1.43, "DD-r²SCAN": 2.15, "HISS": 2.02, "r²SCAN": 1.41}, "barrier_rests_on_an_extended_curve_in": "HSE06, DD-r²SCAN and r²SCAN", "Marcus's_barrier_eV": {"HSE06": 0.15, "DD-r²SCAN": 0.06, "HISS": 0.13}, "no_cross_section": "No usable electron–phonon coupling was obtained."}, "hole_capture": {"reaction": "N_O–H_i(+1) + h⁺ → N_O–H_i(+2)", "centre": "repulsive", "energy_released_eV": {"HSE06": 1.17, "DD-r²SCAN": 1.37, "HISS": 1.53, "r²SCAN": 0.26}, "Marcus's_barrier_eV": {"HSE06": 0.22, "DD-r²SCAN": 0.22, "HISS": 0.25}, "no_cross_section": "No usable electron–phonon coupling was obtained."}, "agreement_between_methods": {"the_level_lies": {"in the gap's lower half": "HSE06, DD-r²SCAN, HISS and r²SCAN"}, "the_lower_barrier_on_the_curves_is": {"the hole's": "HSE06, DD-r²SCAN and HISS", "the electron's": "r²SCAN"}, "the_electron's_capture_is": {"not inverted": "HSE06, DD-r²SCAN, HISS and r²SCAN"}, "the_hole's_capture_is": {"not inverted": "HSE06, DD-r²SCAN, HISS and r²SCAN"}, "range_of_λ_among_the_hybrids_as_percent_of_its_mean": 21}, "atoms_in_HSE06": {"orbital_that_takes_the_carrier": "By Löwdin's projections at x = 0.5 and one k-point, which can make like atoms differ, it has 55% on N1 (mostly p) and 24% on O2 (mostly p), and 2% on the half of the atoms that is furthest from the defect.", "bonds_and_near_distances_that_change_most_Å_from_+2_to_+1": ["O2–N1 1.552 → 2.821", "In9–O2 3.206 → 2.228", "In6–N1 3.052 → 2.549", "O2–In8 2.379 → 2.203", "In7–O2 2.287 → 2.174", "O8–In10 2.248 → 2.139"], "columns": "atom | place at x = 0, in Å from the defect's middle | move to x = 1, in Å | moments at x = 0 and 1, in μB | Bader charges likewise", "nearest_atoms": ["N1 | -0.09 -0.86 -1.71 | 0.33 0.36 -0.10 | 0.00 0.74 | -0.93 -1.16", "H1 | 0.09 0.86 1.71 | 0.01 -0.01 0.04 | 0.00 0.00 | 0.60 0.60", "O1 | 0.47 0.24 1.06 | 0.02 0.02 0.02 | 0.00 0.00 | -1.32 -1.32", "O2 | -1.12 -2.02 -1.62 | -0.52 -0.58 -0.36 | 0.00 0.04 | -0.94 -1.30", "O3 | 0.68 2.00 2.97 | 0.00 0.01 0.01 | 0.00 0.00 | -1.33 -1.33", "In1 | -0.62 -1.43 -3.72 | -0.04 -0.06 0.17 | 0.00 0.01 | 1.94 1.93", "In2 | -0.81 0.97 -0.72 | 0.05 0.08 0.01 | 0.00 0.02 | 1.92 1.92", "In3 | 1.86 -1.27 -0.71 | 0.07 0.04 0.01 | 0.00 0.01 | 1.91 1.91", "In4 | 2.34 1.07 1.93 | 0.01 0.02 0.00 | 0.00 0.00 | 1.97 1.97", "O4 | -1.64 -0.36 3.14 | 0.00 0.01 -0.05 | 0.00 0.00 | -1.31 -1.31", "O5 | -1.63 2.45 0.67 | 0.00 0.01 0.01 | 0.00 0.00 | -1.31 -1.31", "In5 | -0.75 -1.57 1.64 | 0.00 0.00 -0.05 | 0.00 0.00 | 1.98 1.98", "O6 | -2.16 -0.30 0.45 | 0.05 -0.02 -0.10 | 0.00 0.01 | -1.30 -1.31", "In6 | 1.59 1.15 -3.28 | -0.01 -0.03 0.03 | 0.00 0.04 | 1.94 1.94", "O7 | 2.94 0.04 -2.10 | 0.11 0.03 -0.02 | 0.00 0.04 | -1.30 -1.30", "In7 | -0.59 -4.00 -0.60 | -0.07 -0.03 -0.06 | 0.00 0.00 | 1.98 1.98", "In8 | -3.24 -1.77 -0.57 | 0.01 -0.07 -0.09 | 0.00 0.00 | 1.97 1.97", "In9 | -2.92 -4.11 -3.26 | 0.06 0.09 0.07 | 0.00 0.00 | 1.93 1.97", "O8 | -2.06 -5.21 -1.65 | -0.03 -0.15 0.01 | 0.00 0.00 | -1.30 -1.31", "In10 | -3.20 -6.88 -0.67 | 0.00 -0.03 0.01 | 0.00 0.00 | 1.97 1.97"]}, "curves_in_HSE06": {"columns": "x | Q in u½Å | the cell's energy in eV above its own minimum, of N_O–H_i(+2) | of N_O–H_i(+1). Brackets mark a point that the curve leaves out, as one charge's electrons are changing their state there or before it, and a dash one that wasn't obtained.", "points": ["-0.32 | -1.83 | 2.673 | (4.287)", "-0.26 | -1.47 | 1.459 | (3.075)", "-0.19 | -1.06 | 0.634 | (2.252)", "-0.13 | -0.76 | 0.282 | (1.902)", "0.00 | 0.00 | 0.000 | (1.619)", "0.12 | 0.71 | 0.140 | (1.751)", "0.25 | 1.42 | 0.437 | (1.888)", "0.38 | 2.12 | 0.774 | 1.365", "0.50 | 2.83 | 1.089 | 0.896", "0.62 | 3.54 | 1.352 | 0.529", "0.75 | 4.25 | 1.554 | 0.253", "0.88 | 4.95 | 1.704 | 0.069", "1.00 | 5.66 | 1.836 | 0.000", "1.18 | 6.69 | 2.151 | 0.199", "1.31 | 7.39 | 2.615 | 0.656", "1.42 | 8.05 | (3.401) | 1.466", "1.52 | 8.63 | (4.576) | 2.678"]}, "host_crystal": {"primitive_cell_Å": ["5.0785 5.0785 5.0785", "5.0785 -5.0785 -5.0785", "-5.0785 5.0785 -5.0785"], "supercell_matrix": [[-1, 1, 0], [-1, -1, -2], [-1, -2, -1]], "nearest_image_Å": 14.4, "means_over_directions_in_r²SCAN": {"optical_permittivity": 4.31, "static_permittivity": 10.5, "mean_longitudinal_optical_phonon_meV": 70}, "masses_of_one_band_and_valley_in_HSE06": {"electron": {"density_of_states": 0.22, "harmonic_mean": 0.22}, "hole": {"density_of_states": 5.0, "harmonic_mean": 4.4}}}, "notes_on_the_results": {"notes_with_values_in_HSE06_unless_they_name_another_method": ["This N_O–H_i(+2) lies 0.09 eV above the lowest that was found at that charge, and so is metastable. The level between the two charges' lowest states is at 1.26 eV from the valence band's edge.", "N_O–H_i(+2) is never the lowest charge (a negative U), by at least 0.05 eV: +3 and 0 are equal at 1.11 eV from the valence band's edge.", "At the other charge's structure N_O–H_i(+2) has a lower electronic state than the one whose values are given: by 0.63 eV in HSE06 (net spin 2 μB), 0.85 eV in DD-r²SCAN (net spin 2 μB) and 0.85 eV in HISS (net spin 2 μB).", "N_O–H_i(+1) is never the lowest charge (a negative U), by at least 0.20 eV: +3 and 0 are equal at 1.11 eV from the valence band's edge.", "In HSE06, DD-r²SCAN, HISS and r²SCAN an atom moves by over 0.6 Å, so one straight vibration describes the change only roughly."]}, "run_times": ["HSE06 relaxation and search for lower electronic states in our DFT code, 4 runs (161 atoms): 25 to 30 s each on one H100.", "HSE06 in our DFT code: both charges' relaxations, the points of both curves, and the searches for lower electronic states (161 atoms): 320 s on one H100.", "HSE06 relaxation of the perfect supercell, and band edges in the primitive cell, in our DFT code (160 atoms): 18 s on one H200.", "DD-r²SCAN in our DFT code: both charges' relaxations, the points of both curves, and the searches for lower electronic states (161 atoms): 407 s on one H100.", "DD-r²SCAN relaxation of the perfect supercell, and band edges in the primitive cell, in our DFT code (160 atoms): 17 s on one H100.", "HISS in our DFT code: both charges' relaxations, the points of both curves, and the searches for lower electronic states (161 atoms): 493 s on one H100.", "HISS relaxation of the perfect supercell, and band edges in the primitive cell, in our DFT code (160 atoms): 38 s on one H200.", "r²SCAN in our DFT code: both charges' relaxations, the points of both curves, and the searches for lower electronic states (161 atoms): 1,406 s on 32 vCPUs (AMD EPYC 9755).", "r²SCAN relaxation of the perfect supercell, and band edges in the primitive cell, in our DFT code (160 atoms): 28 s on 32 vCPUs (AMD EPYC)."]}